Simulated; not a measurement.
{"material": "amorphous SiO₂/largely crystalline HfO₂ with an oxide layer of Tl, at 10.9×10¹⁴ cations/cm²", "family": "thinner and thicker dipole layers between amorphous silica and largely crystalline hafnia", "design": {"dopant": "Tl", "codopant": null, "share": 50, "cations": 12}, "added_cations_1e14_per_cm2": {"Tl": 10.88}, "method": "Learned potentials made this structure. NEP89 quenched the two films, and PET-MAD relaxed them, and then, with every mass set to 25 u, melted the middle of the stack at 5000 K, held it at 3200 K for 4.5 ps, cooled it to 1400 K in 9 ps and then to 100 K, and relaxed it. r²SCAN at 500 eV (PAW, Γ point, dipole correction) then relaxed it for up to 12 steps, towards 0.12 eV/Å. Atoms tagged 0 stayed where the potentials put them, and those tagged 2 moved as one body. The undoped stacks' and crystalline oxides' values were calculated beforehand in the DFT code, with the same PAW files. A threshold shift is the vacuum step of a blank, which is the same stack with a layer of HfO₂, less this stack's. The blank's layer has as many cations as this one. What HSE06 adds to the blank is taken from a blank with eight. No cell was tested for whether bonds still join the silica to the hafnia.", "check_against_measurements": "At this dose the method failed its check. With La, Al and Y, mean shifts from the blank were 0.37 V off, where predicting no shift gives 0.29, though the three came out in the measured order. From the stack with no layer, which wasn't the check's zero, they were 0.20 V off. The measured values were interpolated or scaled from other doses, and the other elements and quantities are unchecked at this one. No measured shift was compared for Tl.", "limits": "There is no silicon channel, gate metal or fixed charge, and the layer was put at the interface by hand. The potentials have no explicit long-range electrostatics. PET-MAD's energies favour large dipoles more than r²SCAN's do, so it probably exaggerates differences between layers. The slab's free faces can set its gap. The melt's height is fixed by an assumed volume for each oxide, which the added thickness mostly repeats.", "note": "This is one small glass. Its step scatters from glass to glass by 0.6 to 1.2 V, depending on the layer, so only the mean of many is a prediction. A state's shares are as the DFT code divides it among the atoms, and another division would give other shares.", "zero_of_the_shifts": "The blank only adds HfO₂ to HfO₂, which should shift nothing, yet its vacuum step lies 0.41 ± 0.05 V from that of the stack with no layer, for an unknown cause. So the zero of these shifts is unsure by about that much, and those from the blank were mostly more negative than the measured ones.", "threshold_shift_of_all_cells_V": {"mean": -1.462, "standard_error": 0.076, "cells": 119, "mean_from_the_stack_with_no_layer": -1.042}, "r2SCAN": {"vacuum_step_hafnia_less_silica_eV": 0.328, "slab_gap_eV": 2.295, "highest_filled_state_shares": {"O": 0.52, "Si": 0.0, "Hf": 0.03, "Tl": 0.45}, "lowest_empty_state_shares": {"O": 0.27, "Si": 0.01, "Hf": 0.02, "Tl": 0.7}, "threshold_shift_V": -2.206, "largest_force_left_eV_per_angstrom": 0.421, "dopants": {"Tl": {"effective_coordination_number": 2.86, "oxygen_bond_angstrom": 2.54, "share_of_its_oxygens_on_Si": 0.35, "share_of_its_oxygens_on_Hf": 0.65}}, "Si_O_Si_bridges": 46, "oxygens_on_one_Si": 4, "O_O_bonds": 0}, "structure_from_the_learned_potentials": {"cell_angstrom": [10.5, 10.5, 31.0], "elements": "O O O O O O Si O O O O Si O Si O O O O O O Si Si O O O Si O O Si Si O O Si O O O Si Si O O O Si O Si O Si O O O O O Si Si Si O O Si Si O Si O Si O Si O O O Si O O O Si O O O Hf O O O Hf Hf Hf O O O Hf Hf O O O O O O O O O O O Hf O O Hf O Hf O Hf O O Hf Hf O O Hf O O Hf Hf Hf O O O O O Hf Hf Hf O O O O O O Hf O O O Hf Hf O O Hf Hf O O Tl Tl O Tl Tl O Tl Tl O O Tl Tl O Tl Tl O Tl Tl", "tags": "100011010110110101000100011010111101001101001011100110001101101100100010121122221211212212122221111112212112212121122112222121111212211211122212111111111111111111", "positions_angstrom": [[0.178, 5.38, 12.79], [0.661, 9.747, 8.448], [6.392, 0.08, 6.183], [7.056, 6.276, 8.072], [9.013, 1.022, 12.015], [6.556, 4.423, 9.899], [3.548, 4.322, 8.694], [0.654, 0.266, 13.314], [1.014, 5.761, 5.825], [2.239, 8.712, 10.481], [6.627, 7.907, 13.63], [2.032, 4.522, 6.124], [3.703, 6.926, 11.872], [6.396, 9.299, 10.199], [0.21, 8.219, 6.33], [8.538, 2.064, 9.723], [8.786, 9.761, 7.172], [3.594, 5.418, 9.849], [6.623, 9.384, 8.597], [3.448, 2.837, 9.342], [7.683, 5.137, 9.003], [3.595, 8.517, 11.384], [4.848, 4.446, 7.725], [6.923, 8.059, 6.247], [3.56, 4.6, 5.472], [10.334, 5.985, 9.763], [4.915, 4.434, 11.949], [0.083, 6.417, 8.236], [1.65, 10.007, 9.712], [8.781, 2.547, 8.197], [7.229, 8.14, 10.985], [2.462, 4.506, 12.093], [0.494, 9.408, 14.285], [3.597, 9.424, 12.693], [0.452, 0.403, 6.069], [4.006, 4.86, 18.179], [10.4, 6.648, 6.626], [6.131, 1.59, 6.75], [0.545, 4.589, 10.267], [8.955, 7.319, 12.769], [1.228, 3.154, 5.675], [0.886, 4.254, 11.834], [7.602, 1.926, 7.309], [0.953, 1.858, 6.636], [0.276, 7.109, 10.843], [5.069, 4.354, 6.118], [8.748, 5.794, 10.016], [4.853, 8.92, 10.437], [7.058, 2.826, 11.84], [2.431, 1.623, 7.245], [10.278, 2.245, 7.69], [0.15, 1.121, 12.055], [7.802, 1.557, 11.067], [3.51, 1.493, 8.437], [5.62, 2.829, 5.798], [5.017, 1.381, 7.904], [7.378, 7.267, 12.38], [6.468, 4.335, 11.513], [8.871, 6.285, 6.14], [3.673, 5.362, 11.457], [0.86, 0.53, 10.716], [7.275, 6.494, 6.481], [7.116, 5.635, 12.21], [10.478, 6.986, 12.439], [2.263, 4.556, 7.736], [8.531, 4.134, 8.065], [6.771, 0.308, 10.834], [10.399, 9.663, 7.002], [6.222, 5.468, 5.726], [3.064, 0.186, 9.247], [0.837, 8.037, 13.312], [7.186, 9.444, 7.062], [2.066, 9.479, 19.587], [4.014, 10.216, 25.516], [2.665, 6.892, 19.761], [9.336, 8.102, 21.266], [9.251, 2.57, 23.514], [7.511, 7.776, 25.47], [7.516, 10.219, 25.519], [5.762, 3.817, 25.098], [5.555, 2.529, 21.309], [7.513, 1.159, 23.993], [0.523, 1.313, 21.893], [9.471, 9.309, 14.806], [4.012, 2.523, 25.466], [0.548, 0.122, 20.207], [4.017, 6.404, 23.992], [9.264, 0.04, 23.705], [7.153, 4.848, 18.03], [4.011, 4.967, 25.524], [9.739, 9.239, 19.534], [2.257, 2.563, 23.513], [0.517, 4.963, 25.528], [9.259, 7.817, 23.513], [5.766, 0.04, 23.701], [7.436, 1.746, 21.903], [9.467, 1.426, 19.717], [5.614, 2.839, 16.436], [2.337, 2.766, 21.443], [7.527, 9.135, 21.135], [5.982, 4.4, 20.435], [5.766, 9.068, 25.091], [5.759, 2.567, 23.51], [4.062, 5.353, 20.42], [7.512, 4.968, 25.528], [9.259, 2.503, 21.39], [5.748, 6.915, 19.778], [0.507, 2.521, 25.469], [9.261, 3.818, 25.103], [5.875, 8.089, 21.457], [5.765, 5.288, 23.708], [6.432, 2.002, 19.452], [7.514, 6.407, 23.998], [4.062, 6.706, 21.917], [2.49, 2.663, 16.591], [2.267, 9.065, 25.091], [0.517, 6.401, 23.996], [2.342, 3.417, 18.392], [8.838, 4.189, 20.343], [2.273, 7.812, 23.506], [7.506, 2.525, 25.471], [4.021, 7.774, 25.464], [9.265, 5.291, 23.716], [2.42, 8.171, 21.271], [4.013, 1.154, 23.991], [0.235, 5.191, 20.317], [0.516, 6.638, 21.75], [4.217, 9.158, 21.177], [1.713, 1.85, 19.594], [0.522, 7.772, 25.463], [2.217, 4.496, 20.274], [2.265, 5.285, 23.706], [9.264, 9.07, 25.096], [0.559, 4.42, 18.391], [7.537, 6.607, 21.812], [0.515, 10.212, 25.522], [7.478, 5.68, 19.859], [5.682, 3.455, 18.304], [3.947, 1.362, 21.828], [2.262, 0.037, 23.702], [0.512, 1.153, 23.996], [2.263, 3.817, 25.098], [0.58, 9.177, 21.685], [5.766, 7.816, 23.506], [4.124, 0.129, 19.207], [0.696, 7.997, 17.874], [0.537, 2.713, 12.195], [7.617, 10.328, 18.784], [3.455, 7.873, 14.616], [4.008, 3.929, 21.895], [3.518, 0.656, 15.983], [7.323, 10.246, 14.214], [9.283, 6.67, 19.736], [0.419, 3.753, 21.689], [7.409, 3.806, 15.32], [3.819, 4.23, 15.375], [1.63, 9.428, 15.4], [8.439, 7.239, 15.526], [9.323, 2.878, 17.766], [4.053, 2.802, 19.54], [3.82, 1.252, 12.574], [4.181, 7.444, 17.874]]}, "structure_after_r2SCAN": {"cell_angstrom": [10.5, 10.5, 31.0], "elements": "O O O O O O Si O O O O Si O Si O O O O O O Si Si O O O Si O O Si Si O O Si O O O Si Si O O O Si O Si O Si O O O O O Si Si Si O O Si Si O Si O Si O Si O O O Si O O O Si O O O Hf O O O Hf Hf Hf O O O Hf Hf O O O O O O O O O O O Hf O O Hf O Hf O Hf O O Hf Hf O O Hf O O Hf Hf Hf O O O O O Hf Hf Hf O O O O O O Hf O O O Hf Hf O O Hf Hf O O Tl Tl O Tl Tl O Tl Tl O O Tl Tl O Tl Tl O Tl Tl", "tags": "100011010110110101000100011010111101001101001011100110001101101100100010121122221211212212122221111112212112212121122112222121111212211211122212111111111111111111", "positions_angstrom": [[0.134, 5.356, 12.764], [0.661, 9.747, 8.448], [6.392, 0.08, 6.183], [7.056, 6.276, 8.072], [8.991, 1.022, 11.995], [6.556, 4.44, 9.905], [3.548, 4.322, 8.694], [0.613, 0.244, 13.253], [1.014, 5.761, 5.825], [2.23, 8.738, 10.522], [6.656, 7.864, 13.661], [2.032, 4.522, 6.124], [3.699, 6.919, 11.853], [6.374, 9.294, 10.207], [0.21, 8.219, 6.33], [8.533, 2.064, 9.714], [8.786, 9.761, 7.172], [3.59, 5.415, 9.845], [6.623, 9.384, 8.597], [3.448, 2.837, 9.342], [7.683, 5.137, 9.003], [3.593, 8.526, 11.425], [4.848, 4.446, 7.725], [6.923, 8.059, 6.247], [3.56, 4.6, 5.472], [10.337, 5.979, 9.762], [4.922, 4.452, 11.948], [0.083, 6.417, 8.236], [1.662, 10.011, 9.713], [8.781, 2.547, 8.197], [7.188, 8.109, 10.98], [2.447, 4.519, 12.084], [0.606, 9.366, 14.271], [3.591, 9.328, 12.786], [0.452, 0.403, 6.069], [4.837, 3.898, 18.239], [10.4, 6.648, 6.626], [6.131, 1.59, 6.75], [0.543, 4.577, 10.243], [8.968, 7.368, 12.732], [1.228, 3.154, 5.675], [0.881, 4.249, 11.816], [7.602, 1.926, 7.309], [0.953, 1.858, 6.636], [0.297, 7.098, 10.834], [5.069, 4.354, 6.118], [8.752, 5.801, 10.004], [4.83, 8.941, 10.451], [7.058, 2.822, 11.822], [2.431, 1.623, 7.245], [10.278, 2.245, 7.69], [0.116, 1.125, 12.0], [7.776, 1.554, 11.049], [3.51, 1.493, 8.437], [5.62, 2.829, 5.798], [5.017, 1.381, 7.904], [7.379, 7.251, 12.384], [6.474, 4.334, 11.523], [8.871, 6.285, 6.14], [3.673, 5.358, 11.458], [0.822, 0.52, 10.68], [7.275, 6.494, 6.481], [7.168, 5.608, 12.231], [10.482, 6.968, 12.426], [2.263, 4.556, 7.736], [8.531, 4.134, 8.065], [6.783, 0.291, 10.807], [10.399, 9.663, 7.002], [6.222, 5.468, 5.726], [3.064, 0.186, 9.247], [0.872, 7.98, 13.311], [7.186, 9.444, 7.062], [2.833, 8.458, 19.652], [4.807, 9.207, 25.567], [3.449, 5.898, 19.788], [10.11, 7.113, 21.342], [10.044, 1.561, 23.566], [8.303, 6.767, 25.522], [8.309, 9.21, 25.57], [6.554, 2.808, 25.15], [6.36, 1.554, 21.39], [8.306, 0.15, 24.044], [1.312, 0.315, 21.935], [9.631, 9.254, 14.908], [4.805, 1.514, 25.517], [1.337, -0.862, 20.263], [4.81, 5.394, 24.044], [10.056, -0.97, 23.756], [7.948, 3.881, 18.075], [4.804, 3.958, 25.575], [10.506, 8.258, 19.595], [3.05, 1.554, 23.564], [1.31, 3.954, 25.579], [10.051, 6.808, 23.564], [6.558, -0.969, 23.752], [8.237, 0.747, 21.951], [10.284, 0.456, 19.74], [6.458, 1.807, 16.528], [3.136, 1.78, 21.509], [8.296, 8.135, 21.175], [6.798, 3.412, 20.485], [6.559, 8.06, 25.142], [6.552, 1.558, 23.561], [4.858, 4.357, 20.464], [8.304, 3.959, 25.579], [10.046, 1.51, 21.44], [6.54, 5.934, 19.822], [1.3, 1.512, 25.52], [10.053, 2.809, 25.154], [6.647, 7.081, 21.521], [6.558, 4.279, 23.76], [7.244, 1.005, 19.508], [8.306, 5.398, 24.049], [4.846, 5.697, 21.958], [3.489, 1.793, 16.638], [3.06, 8.056, 25.142], [1.31, 5.392, 24.047], [3.147, 2.43, 18.462], [9.62, 3.214, 20.425], [3.066, 6.803, 23.557], [8.299, 1.516, 25.522], [4.813, 6.765, 25.515], [10.058, 4.282, 23.767], [3.17, 7.138, 21.335], [4.806, 0.145, 24.042], [1.029, 4.184, 20.374], [1.33, 5.644, 21.789], [4.981, 8.146, 21.283], [2.538, 0.843, 19.636], [1.315, 6.762, 25.514], [3.01, 3.5, 20.328], [3.058, 4.276, 23.757], [10.057, 8.061, 25.147], [1.346, 3.389, 18.448], [8.332, 5.616, 21.854], [1.308, 9.203, 25.573], [8.281, 4.705, 19.923], [6.497, 2.463, 18.395], [4.751, 0.365, 21.849], [3.054, -0.972, 23.753], [1.305, 0.144, 24.047], [3.056, 2.808, 25.15], [1.343, 8.188, 21.745], [6.559, 6.807, 23.557], [4.895, -0.887, 19.42], [1.349, 7.014, 17.999], [0.519, 2.705, 12.154], [8.389, 9.364, 18.866], [3.48, 7.702, 14.67], [4.807, 2.938, 21.953], [4.754, -0.135, 16.359], [7.443, 10.263, 14.202], [10.094, 5.69, 19.784], [1.215, 2.754, 21.739], [8.178, 3.332, 15.59], [4.734, 3.562, 15.606], [1.911, 9.532, 15.178], [8.47, 7.216, 15.542], [10.166, 1.818, 17.729], [4.864, 1.859, 19.61], [3.197, 0.978, 13.698], [4.962, 6.439, 17.879]]}, "run_times": ["melt and quench of 2 cells with the learned potential PET-MAD, 64 runs (162 atoms): 2,665 to 5,609 s each on 4 vCPUs (AMD EPYC, Intel Xeon).", "r²SCAN relaxation, 119 runs (162 atoms): 107 to 829 s each on 16 vCPUs (AMD EPYC, Intel Xeon).", "HSE06 single point, 4 runs (162 atoms): 426 to 900 s each on 16 vCPUs (AMD EPYC, Intel Xeon)."]}